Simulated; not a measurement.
{"property": "binding of a point defect to a dislocation", "host": "GaAs", "host_structure": "zinc-blende", "dislocation": "30° Shockley partial", "burgers_vector": "1/6⟨112⟩, 2.31 Å long", "line": "⟨110⟩", "glide_plane": "{111}", "core": "Ga core", "form": "glide set, with its core atoms paired along the line", "defect": "interstitial Li", "series": ["Interstitials at the 30° Shockley partial (Ga core) in GaAs, by defect", "Interstitial Li at the dislocations of GaAs, by dislocation"], "definition": "The defect's energy in the perfect crystal less that at its best place found at the core, each over the same cell without it, so that a positive value means attraction. The defect is defined by the atoms added and removed, and may take any shape. The main value has the Fermi level at the middle of each method's own gap, and on each side the charge that HSE06 makes stable there, among those found. The cores' own bands keep their filling.", "cell": "A periodic cell of 576 atoms, 16.0 Å long along the line, has two straight dislocations of opposite sign, joined by a ribbon of intrinsic stacking fault. Each lies 19 Å from the nearest other, and the cell was strained to cancel its mean stress, except along the line. The two cores are chemically unlike, and can carry opposite charges, which shifts each one's electrostatic potential. One dislocation takes the defect.", "method": "Plane-wave PAW DFT in our DFT code, at 0 K, with no vibrations or spin–orbit coupling. Every run has a cutoff of 330 eV (the middle of its fade, and below the program's default for many elements), with our DFT code's larger frozen core for As, and Gaussian smearing of 0.01 eV. r²SCAN relaxed the structures, at its own lattice. The values in HSE06 and a dielectric-dependent r²SCAN hybrid (8.6% exact exchange, which is 1/ε∞ in r²SCAN) are single points on those. Each supercell's energy follows our DFT code's search for lower electronic states, magnetic ones included. The reference is a perfect supercell of 576 atoms with the same length along the line. Forces are under 0.02 eV/Å, at the k-point (¼, ¼, ¼). Charged cells have Kumagai and Oba's correction, with r²SCAN's static permittivity (a mean of 13.7), and the two cells are aligned by the potential at the atoms farthest from the cores. A charge counts only where our own test finds its carriers bound to the defect, and not spread through the cell or along a core. A carrier that only a hybrid's own relaxation would trap is missed.", "search": "At the core the learned potential PET-MAD made 96 relaxations, from unlike hollows and other places and from random leaps. At each charge of the main search another learned potential relaxed 76 starts. In 96 more in all, the interstitial had changed places with a near atom. DFT relaxed 12 structures: the lowest of those, and at other charges its own lowest and some with a bond opened. The perfect crystal was searched likewise, with 6 in DFT.", "known_errors": "This kind of calculation missed its small check against measurements. In Si, r²SCAN binds neutral O 44% and neutral B 90% more strongly than measured, and neutral Au 53% more weakly, though measurements average over sites. A weaker check of sites, mostly against images of nitride alloys, passed with 9 of 10: in eight cases in GaN, AlN and diamond (four from one experiment) r²SCAN puts the solute on the observed side of the core, as its size alone would, and in GaN it picks the dislocation that gathers more Al, but not the one that gathers more Mg. Binding energies in other hosts, and the charge levels, are unchecked. In 15 repeats, a cell with 1.8 times the atoms changed r²SCAN's binding by 0.025 eV (3%) on average, and by up to 0.08 eV (20%) for a charged dopant in GaAs. In 5, a longer line changed it by 0.016 eV (1%) on average. In 29 random cases, two searches from different seeds, one twice as wide and neither with exchanges of atoms, gave main values within 0.05 eV in 25. For a vacancy and an interstitial in SiC they differed by 0.6 and 0.7 eV (19 and 66%). In 6 cases the energy at some charge differed by over 0.1 eV, so the other charges and the levels are less sure. On 67 bindings in 14 semiconductors, r²SCAN in VASP differed by 0.024 eV (2%) on average, and at most by 0.18 eV (43%), for Cu in InP. That leaves out five in which VASP ended in another spin state, and those in which it gave no value. In 58 tests of r²SCAN, PBEsol and RPBE on small cells, these settings gave forces within 0.5% of those at 600 eV with the default cores.", "doubts": ["A charged defect's binding here includes the electrostatic potential of a charged line, which depends on the distance to the other core, and in a real crystal on its screening."], "charge": {"at_the_core": 1, "in_the_perfect_crystal": 1}, "binding_energy_eV": {"r²SCAN": 0.71, "HSE06": 0.7, "dielectric-dependent r²SCAN hybrid": 0.71}, "agreement": "All find attraction. They span 0.01 eV, or 1% of their mean size.", "by_charge": {"+3": {"r²SCAN at the core": "4 As + 6 Ga at 2.59–3.23 Å, 0.0 μB, but not stable while the clean core is neutral, so the core itself may hold these carriers", "r²SCAN in the perfect crystal": "leaves holes in a band"}, "+2": {"r²SCAN at the core": "4 As + 4 Ga at 2.65–3.17 Å, 1.0 μB, but not stable while the clean core is neutral, so the core itself may hold these carriers", "r²SCAN in the perfect crystal": "not calculated"}, "+1": {"r²SCAN at the core": "6 As + 5 Ga at 2.81–3.45 Å, 0.0 μB", "r²SCAN in the perfect crystal": "4 As + 6 Ga at 2.50–2.90 Å, 0.0 μB", "binding_eV": {"r²SCAN": 0.71, "HSE06": 0.7}}, "0": {"r²SCAN at the core": "changes the other dislocation's bonds, probably by passing carriers to it", "r²SCAN in the perfect crystal": "leaves electrons in a band"}, "−1": {"r²SCAN at the core": "changes the other dislocation's bonds, probably by passing carriers to it", "r²SCAN in the perfect crystal": "leaves electrons in a band"}}, "charge_levels": {"about": "Transitions between the charges that count, in eV above the perfect crystal's valence edge, so with no shallow, hydrogen-like ones. HSE06 has only the charges that r²SCAN makes stable in or near its gap, at the core or in the crystal. The core's are given only within the window in which the clean core stays neutral, as judged by the clean array's bands and by opening a bond to trap two carriers.", "r²SCAN": {"crystal's_gap": 0.96, "in_the_perfect_crystal": "none found", "window": [0.18, 0.88], "at_the_core": "none found", "binding_eV_with_the_Fermi_level_at_the_window's_ends": [0.71, 0.71]}, "HSE06": {"crystal's_gap": 1.36, "in_the_perfect_crystal": "none found", "window": [0.42, 1.27], "at_the_core": "none found", "binding_eV_with_the_Fermi_level_at_the_window's_ends": [0.7, 0.7]}}, "structures_in_r²SCAN": {"about": "Of the main states. Atoms are given in Å from the guest, with z along the line, and at the core y normal to {111}. The crystal's nearest neighbours are 2.45 Å apart. An interstitial's clean site is the six nearest atoms of the clean cell. A Löwdin charge depends on its basis, and suits only a comparison of the two places.", "clean_core": {"period_ang": 8.02, "in_8.02_ang_of_line": {"rings_of_3_4_5_or_7_atoms": {"5": 3}, "atoms_without_their_four_usual_neighbours": {"Ga bonded to 3 As and 1 Ga": 2}}, "shortest_and_longest_bonds_ang": {"Ga–As": [2.41, 2.56], "Ga–Ga": [2.48, 2.48]}, "least_and_greatest_bond_angle_deg": [88, 129]}, "at_the_core": {"ang_from_the_core's_middle": 0.9, "side": "the extra half-plane's (compressed)", "clean_site's_Voronoi_volume_percent_over_the_crystal's": 2.7, "electron's_potential_energy_at_the_clean_site_over_the_far_atoms'_eV": 0.42, "nearest_atoms": "6 As + 5 Ga at 2.81–3.45 Å", "host_atoms_that_moved_over_0.3_bonds": 0, "Lowdin_charge_e": 0.78, "moment_added_to_the_cell_muB": 0.0, "charge_correction_eV": 0.06, "atoms": ["Li 0.00 0.00 0.00", "As 1.92 -1.22 1.64", "As -1.96 -1.21 -1.65", "Ga -0.06 -0.20 2.87", "Ga 0.05 -0.20 -2.88", "As 0.01 2.12 -1.98", "As -0.03 2.13 2.05", "Ga -1.17 2.93 0.05", "Ga 3.24 -0.41 -0.31", "Ga -3.27 -0.41 0.30", "As -2.18 -1.27 2.35", "As 2.16 -1.29 -2.36", "As 3.39 2.05 -0.15", "As -3.42 2.04 0.21", "Ga 2.28 2.90 1.89", "Ga 1.78 -3.68 1.24", "Ga 2.31 2.90 -2.15", "Ga -1.82 -3.66 -1.30"]}, "in_the_perfect_crystal": {"nearest_atoms": "4 As + 6 Ga at 2.50–2.90 Å", "host_atoms_that_moved_over_0.3_bonds": 0, "Lowdin_charge_e": 0.76, "moment_added_to_the_cell_muB": 0.0, "charge_correction_eV": 0.06, "atoms": ["Li 0.00 0.00 0.00", "As 0.00 -2.50 0.00", "As -1.18 0.84 -2.04", "As 2.36 0.84 0.00", "As -1.18 0.84 2.04", "Ga 2.36 -1.67 0.00", "Ga -1.18 -1.67 -2.04", "Ga 1.18 1.67 -2.04", "Ga -1.18 -1.67 2.04", "Ga 1.18 1.67 2.05", "Ga -2.36 1.67 0.00"]}}, "run_times": ["r²SCAN relaxation of the host alone in the dipole's cell, with a search for lower electronic states, in our DFT code (576 atoms): 48 s on one H200.", "a search of a defect's sites and shapes, with the learned potential PET-MAD, 2 runs (576 atoms): 350 to 559 s each on 16 vCPUs (AMD EPYC).", "r²SCAN relaxation of the defect in the dipole's cell, with a search for lower electronic states, in our DFT code, 12 runs (577 atoms): 47 to 280 s each on one H100.", "relaxations with a learned potential, and not DFT, 12 runs (577 atoms): 4 to 36 s each on one shared H100.", "r²SCAN relaxation of the host after the guest has left, in the dipole's cell, with a search for lower electronic states, in our DFT code (576 atoms): 71 s on one H100.", "HSE06 single point of the defect in the dipole's cell, with a search for lower electronic states, in our DFT code, 2 runs (577 atoms): 97 to 99 s each on one H100.", "HSE06 single point of the host alone in the dipole's cell, with a search for lower electronic states, in our DFT code (576 atoms): 93 s on one H100.", "r²SCAN relaxation of carriers that the clean core traps, in the dipole's cell, with a search for lower electronic states, in our DFT code, 2 runs (576 atoms): 45 to 261 s each on one H200.", "HSE06 single point of carriers that the clean core traps, in the dipole's cell, with a search for lower electronic states, in our DFT code (576 atoms): 93 s on one H200.", "dielectric-dependent r²SCAN hybrid single point of the defect in the dipole's cell, with a search for lower electronic states, in our DFT code (577 atoms): 126 s on one H100.", "dielectric-dependent r²SCAN hybrid single point of the host alone in the dipole's cell, with a search for lower electronic states, in our DFT code (576 atoms): 113 s on one H200.", "r²SCAN relaxation of the host alone in the perfect supercell, with a search for lower electronic states, in our DFT code (576 atoms): 41 s on one H100.", "r²SCAN relaxation of the defect in the perfect supercell, with a search for lower electronic states, in our DFT code, 6 runs (577 atoms): 44 to 96 s each on one H100.", "HSE06 single point of the defect in the perfect supercell, with a search for lower electronic states, in our DFT code (577 atoms): 100 s on one H100.", "HSE06 single point of the host alone in the perfect supercell, with a search for lower electronic states, in our DFT code (576 atoms): 87 s on one H200.", "dielectric-dependent r²SCAN hybrid single point of the defect in the perfect supercell, with a search for lower electronic states, in our DFT code (577 atoms): 126 s on one H100.", "dielectric-dependent r²SCAN hybrid single point of the host alone in the perfect supercell, with a search for lower electronic states, in our DFT code (576 atoms): 114 s on one H200."]}